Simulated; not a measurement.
{"formula": "Ca3PdGe3", "space_group": "Cmcm", "property": "Bader charges", "method": {"name": "r²SCAN, with Bader's analysis of the density", "program": "our DFT code", "known_error": "In our tests on over 100 crystals, our DFT code's and VASP's mean charges of an element differed by 0.01 e in the median, and by about 0.3 e at most, in perchlorates, where our DFT code's match a calculation with all the electrons."}, "notes": ["Sites are numbered by element in the order of the structure's list, and are given only where an element's atoms differ by 0.05 e or more.", "A Bader charge is not an oxidation state: in a salt it's usually smaller, and in an alloy it also counts how the atoms share the space.", "Our own script averages the atoms' charges, and gives any maximum of the density on a bond between two like atoms of a non-metal or metalloid to those atoms.", "Electrons between the atoms, as in an electride, count as an atom's unless the density has a maximum there."], "values": {"mean_charges_e": {"Ca": 1.36, "Pd": -0.81, "Ge": -1.09}, "charges_of_unlike_sites_e": {"Ge1": -1.36, "Ge2": -0.96}, "mean_basin_volumes_Å3": {"Ca": 14.6, "Pd": 26.2, "Ge": 29.1}}, "structure": {"cell": {"a": 4.264, "b": 10.749, "c": 13.718}, "sites": [["Ca", "4c", 0, 0.0004, 0.25], ["Ca", "8f", 0, 0.2847, 0.1019], ["Pd", "4a", 0, 0, 0], ["Ge", "4c", 0, 0.7104, 0.25], ["Ge", "8f", 0, 0.4295, 0.5943]], "relaxed_in": "r²SCAN", "starting_structure": "a calculated one from the Alexandria database"}, "ground_state": {"method": "r²SCAN", "program": "our DFT code", "energy_above_hull_meV_per_atom": 40, "magnetic_order": "none"}, "run_times": {"this_property": ["Our DFT code, r²SCAN single point with Bader charges (14 atoms, 288 k-points): 18 s on 16 vCPUs (AMD EPYC)."]}}